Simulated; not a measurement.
{"formula": "KNa3Al4Se6", "space_group": "C2/m", "property": "relaxed structure and formation energy", "method": {"name": "r²SCAN+rVV10", "program": "dft"}, "notes": ["A learned potential took the relaxation's first steps, and DFT finished it. No distortion of lower symmetry was looked for, except any that an order of spins or orbitals brings, so the crystal may be unstable against one.", "The hull is built from a list of measured and predicted phases of these elements, in the same method. Most of those were relaxed by a learned potential and then loosely by DFT, which in a few left the potential's cell as it was.", "A label such as Na1 counts that element's sites, in the structure's order.", "The formation energy is relative to bcc K, bcc Na, fcc Al and trigonal Se.", "Our list of phases has no other structure of this formula, so none was compared.", "The gap in r²SCAN+rVV10 is typically 20 to 30% too narrow, by our tests."], "values": {"formation_energy_eV_per_atom": -1.138, "energy_above_hull_meV_per_atom": 14, "cohesive_energy_eV_per_atom": 3.67, "band_gap_eV": 2.22, "gap_is_direct": false, "least_direct_gap_eV": 2.52, "density_g_per_cm3": 3.31, "volume_Å3_per_atom": 24.75, "magnetic_order": "none", "dimensions_of_bonding": 3, "is_polar": false, "nearest_neighbours_Å": {"Al–Se": 2.44, "Na–Se": 2.9, "K–Se": 3.34}, "neighbours": {"K": "6 Se (2 at 3.34 and 4 at 3.35 Å) [KSe₆ octahedron, angles 78 to 102°]", "Na1": "6 Se (2 at 2.90 and 4 at 3.05 Å) [NaSe₆ octahedron, angles 81 to 99°]", "Na2": "6 Se (2 at 2.95, 2 at 3.00 and 2 at 3.06 Å) [NaSe₆ octahedron, angles 80 to 102°]", "Al": "3 Se (2 at 2.44 and 1 at 2.45 Å) and 1 Al at 2.57 Å [AlSe₃, with angles of 104°]", "Se1": "2 Al at 2.45 Å (109° apart), 3 Na (1 at 2.90 and 2 at 3.00 Å) and 1 K at 3.34 Å", "Se2": "2 Al at 2.44 Å (108° apart), 3 Na (1 at 2.95, 1 at 3.05 and 1 at 3.06 Å) and 1 K at 3.35 Å"}, "shortest_distances_of_other_pairs_Å": {"Na–Al": 3.74, "Na–Na": 3.77}, "lowest_mixture_of_other_formulas": [{"formula": "Na3AlSe3", "space_group": "P2_1/c", "share_of_atoms": 0.333, "formation_energy_eV_per_atom": -1.269, "structure_is_from": "the Materials Project"}, {"formula": "KAlSe2", "space_group": "C2/c", "share_of_atoms": 0.286, "formation_energy_eV_per_atom": -1.342, "structure_is_from": "the Materials Project"}, {"formula": "NaAlSe2", "space_group": "C2/c", "share_of_atoms": 0.286, "formation_energy_eV_per_atom": -1.211, "structure_is_from": "the Materials Project"}, {"formula": "Al", "share_of_atoms": 0.095}], "energy_above_that_mixture_meV_per_atom": 14}, "structure": {"cell": {"a": 6.882, "b": 11.913, "c": 8.76, "beta": 105.22}, "sites": [["K", "2a", 0, 0, 0], ["Na", "2d", 0, 0.5, 0.5], ["Na", "4h", 0, 0.158, 0.5], ["Al", "8j", 0.0499, 0.3324, 0.1518], ["Se", "4i", 0.2636, 0, 0.7299], ["Se", "8j", 0.2319, 0.323, 0.7273]], "relaxed_in": "r²SCAN+rVV10", "before_relaxation": {"source": "a calculated one, made by putting other elements into a structure from the Materials Project or the Crystallography Open Database and relaxing it with the learned potential PET-OMat", "space_group": "C2/m", "cell": {"a": 7.023, "b": 12.166, "c": 8.881, "beta": 105.38}, "sites": [["K", "2a", 0, 0, 0], ["Na", "2d", 0, 0.5, 0.5], ["Na", "4h", 0, 0.1588, 0.5], ["Al", "8j", 0.0498, 0.3326, 0.1505], ["Se", "4i", 0.2696, 0, 0.7312], ["Se", "8j", 0.2298, 0.3201, 0.7303]]}}, "notes_on_the_results": {"notes": ["Through its 6 Se, each Na shares edges with 6 Na and 4 Al, and corners with 4 Al. Through its 3 Se, Al shares edges with 3 Na, and corners with 3 Na and 3 Al (Al–Se–Al 108 to 109°). That count leaves out K.", "No moments survive from a start with parallel spins.", "The band gap is indirect, from the zone-boundary point k = (0, 0, 0.5) to the zone-boundary point k = (0.5, 0.5, −0.5). The least direct gap lies at the zone-boundary point k = (0, 0, 0.5). Here k is in the reciprocal axes of the conventional cell."], "on_the_method": {"known_error": "On compounds with a large volume per atom in our tests, it missed measured formation enthalpies by 0.06 eV per atom and volumes by 1.7% on average. Its competing phases and elements may have used any of our builds. Put on one zero, their energies agreed within 0.13 meV per atom in nine of ten, but about one magnetic run in fifty ended in another state."}}, "run_times": {"relaxation_and_ground_state": ["The learned potential PET-MAD, first guess at the structure, which DFT may not use (14 atoms): 16 s on 4 vCPUs (AMD EPYC).", "r²SCAN+rVV10 single point (14 atoms, 30 k-points, spin-polarised): 7 s on 16 vCPUs (Intel Xeon).", "r²SCAN+rVV10 single point (14 atoms, 135 k-points): 19 s on 4 vCPUs (Intel Xeon 6975P-C).", "r²SCAN+rVV10 relaxation (14 atoms, 30 k-points, 6 steps): 22 s on 4 vCPUs (Intel Xeon 6975P-C).", "r²SCAN+rVV10 single point with band energies, 2 runs (14 atoms, 30 k-points): 14 s (bands at 78 k-points) and 15 s (bands at 17 k-points) on 4 vCPUs.", "r²SCAN+rVV10 single point with band energies (14 atoms, 30 k-points, bands at 57 k-points): 16 s on 16 vCPUs (Intel Xeon).", "Together these used 12 vCPU-minutes."]}}